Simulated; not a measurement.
{"formula": "Be2GeSiAs4", "space_group": "I-4", "property": "point defect", "of": {"defect": "Si on Be's site", "site": ["Be", "2a", 0, 0, 0]}, "method": {"name": "HSE06 supercell at one k-point, with the atoms held where r²SCAN left them after a search in PBEsol, and corrected for its size", "program": "VASP 6.6.1, with our DFT code for the band gap and the permittivities, and pydefect 0.10.1 for the correction", "known_error": "This sort of defect wasn't checked systematically, but donors' levels deeper than 0.1 eV were 0.3 eV from measured ones on average, and anion vacancies' 0.5 eV."}, "notes": ["Charges from +2 to 0 were calculated, in a supercell of 48 atoms whose images lie 10.0 Å apart. There, at one mean-value k-point, away from Γ, VASP relaxed nine defect structures with PBEsol, and then, with r²SCAN, the best at each charge that the defect held. A relaxation stops, often at its first step in the second functional, once it is predicted to gain under 4 meV more in the first or 8 meV in the second, and that gain is counted. One that runs out of steps may have up to 50 meV left. The size correction (after Kumagai and Oba) uses a static permittivity of 11.3 to 11.6 by axis. Of two sites it is on the one that is lowest at a charge of +2, by 0.02 eV in PBEsol. Its other charges were started only there, and on another site its levels may differ.", "Only the nearest neighbours are listed, so longer bonds may be left out.", "A shallow level's depth isn't the hybrid's own, since the model takes its mass and permittivity from the study in r²SCAN."], "caution": "Some of these results are doubtful; see the notes after them.", "values": {"host_band_gap_eV": 1.26, "stable_charges": [2, 1, 0], "further_charges_may_be_stable": true, "transition_levels": [{"charges": "+2/+1", "above_valence_band_eV": 1.13, "below_conduction_band_eV": 0.13, "kind": "shallow donor"}, {"charges": "+1/0", "above_valence_band_eV": 1.22, "below_conduction_band_eV": 0.03, "kind": "shallow donor"}]}, "structure": {"cell": {"a": 5.367, "c": 10.745}, "sites": [["Be", "2a", 0, 0, 0], ["Be", "2c", 0, 0.5, 0.25], ["Ge", "2b", 0, 0, 0.5], ["Si", "2d", 0, 0.5, 0.75], ["As", "8g", 0.2274, 0.2441, 0.1273]], "relaxed_in": "r²SCAN", "starting_structure": "a calculated one from the Open Quantum Materials Database"}, "ground_state": {"method": "r²SCAN", "program": "our DFT code", "energy_above_hull_meV_per_atom": 0, "magnetic_order": "none"}, "notes_on_the_results": {"notes": ["VASP then ran HSE06 on two of the defect's structures and on the perfect cell, with the atoms held. Those are the states that were stable in r²SCAN or might become so, and the hybrid hasn't tested any other charge. The valence-band top is the perfect cell's highest level, moved by r²SCAN's step from its k-point to the true top, and the gap of 1.3 eV is HSE06's by our DFT code.", "As the Fermi level rises through the gap, the defect's charge goes from +2 to +1, then 0. (+2/+1) is shallow: no deeper state of its electron was found, and a hydrogen-like model with a calculated band mass of 0.32 free-electron masses binds it by roughly 0.13 eV. (+1/0) is shallow: no deeper state of its electron was found, and a hydrogen-like model with a calculated band mass of 0.32 free-electron masses binds it by roughly 0.034 eV. No negative state was found to be stable in the gap.", "Counting from the valence-band top, the study from r²SCAN's energies, in the same gap, has (+2/+1) shallow, about 0.13 eV from the conduction-band bottom by a hydrogen-like model; (+1/0) shallow, about 0.034 eV from the conduction-band bottom by a hydrogen-like model.", "At a charge of +2, it has 4 As at 2.36 Å, where Be had 4 As at 2.25 Å.", "In HSE06 some of the charge is in a band at a charge of +1, so that state is left out.", "No run was made at a negative charge, since the search stops where PBEsol shows no level of the defect's own for more electrons, so such a state isn't ruled out.", "These further numbers aren't settled. A state at a charge of +1 isn't counted, since some of the charge is in a band. If it is counted, then by HSE06's own states, at +2 and +1, (+2/+1) lies 0.28 eV below the conduction-band bottom. The energy of so spread an electron depends on the cell. At its one k-point, the perfect crystal's lowest empty level lies 0.49 eV above the conduction-band bottom, and the electron gains up to 0.14 eV by exchange with itself.", "The remaining notes are on the crystal's structure and ground state.", "At its size, the gap in r²SCAN is typically 20 to 40% too narrow, by our tests, and can be under half the real one."]}, "run_times": {"this_property": ["Our DFT code, r²SCAN single point (8 atoms, 75 k-points): 5 s on 4 vCPUs (AMD EPYC).", "Our DFT code, HSE06 single point with band energies (8 atoms, 5×5×5 k-mesh, bands at 2 k-points): 59 s on 16 vCPUs (AMD EPYC).", "Our DFT code, r²SCAN single point with band energies (8 atoms, 128 k-points, bands at 4 k-points): 10 s on 4 vCPUs (AMD EPYC).", "Our DFT code, r²SCAN DFPT Γ-point phonons, permittivity and Born charges with their ground state (8 atoms, 128 k-points, 432-point k-mesh for the density and further k-points of its own for the field's response): 75 s on 16 vCPUs (AMD EPYC).", "pydefect, finite-size charge corrections, 8 runs: 2 s each on 4 vCPUs (AMD EPYC), summing to 16 s.", "Its runs, timed or not, include those on the perfect crystal, and the semilocal search for the defect's structures."]}}